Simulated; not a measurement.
{"material": "amorphous SiO₂/largely crystalline HfO₂ with an oxide layer of 50% La and 50% Mo", "family": "dipole layers between amorphous silica and largely crystalline hafnia", "design": {"dopant": "La", "codopant": "Mo", "share": 50}, "added_cations_1e14_per_cm2": {"La": 3.63, "Mo": 3.63}, "method": "Learned potentials made this structure. NEP89 quenched the two films, and PET-MAD relaxed them, and then, with every mass set to 25 u, melted the middle of the stack at 5000 K, held it at 3200 K for 4.5 ps, cooled it to 1400 K in 9 ps and then to 100 K, and relaxed it. r²SCAN at 500 eV (PAW, Γ point, dipole correction) then relaxed it for up to 12 steps, towards 0.12 eV/Å. Atoms tagged 0 stayed where the potentials put them, and those tagged 2 moved as one body. The undoped stacks' and crystalline oxides' values were calculated beforehand in the DFT code, with the same PAW files. A threshold shift is the vacuum step of a blank, which is the same stack with a layer of HfO₂, less this stack's.", "check_against_measurements": "This method missed its check: for six elements, differences between mean shifts were 0.32 V off, where 0.25 was allowed and predicting no change gives 0.44. That supports a large change's direction, and not its size. The other quantities are unchecked. No measured shift was compared for Mo.", "limits": "There is no silicon channel, gate metal or fixed charge, and the layer was put at the interface by hand. The potentials have no explicit long-range electrostatics. PET-MAD's energies favour large dipoles more than r²SCAN's do, so it probably exaggerates differences between layers. The slab's free faces can set its gap. The melt's height is fixed by an assumed volume for each oxide, which the added thickness mostly repeats.", "note": "This is one small glass. Its step scatters from glass to glass by 0.6 to 1.2 V, depending on the layer, so only the mean of many is a prediction. A state's shares are as the DFT code divides it among the atoms, and another division would give other shares.", "zero_of_the_shifts": "The blank only adds HfO₂ to HfO₂, which should shift nothing, yet its vacuum step lies 0.26 ± 0.05 V from that of the stack with no layer, for an unknown cause. So the zero of these shifts is unsure by about that much, and those from the blank were mostly more negative than the measured ones.", "threshold_shift_of_all_cells_V": {"mean": -0.446, "standard_error": 0.066, "cells": 127, "mean_from_the_stack_with_no_layer": -0.179}, "r2SCAN": {"vacuum_step_hafnia_less_silica_eV": -2.182, "slab_gap_eV": 2.746, "highest_filled_state_shares": {"Si": 0.03, "O": 0.93, "Hf": 0.0, "La": 0.03, "Mo": 0.0}, "lowest_empty_state_shares": {"Si": 0.01, "O": 0.38, "Hf": 0.01, "La": 0.01, "Mo": 0.59}, "threshold_shift_V": 0.488, "largest_force_left_eV_per_angstrom": 0.145, "dopants": {"La": {"effective_coordination_number": 5.47, "oxygen_bond_angstrom": 2.41, "share_of_its_oxygens_on_Si": 0.26, "share_of_its_oxygens_on_Hf": 0.39}, "Mo": {"effective_coordination_number": 4.11, "oxygen_bond_angstrom": 1.806, "share_of_its_oxygens_on_Si": 0.22, "share_of_its_oxygens_on_Hf": 0.28}}, "Si_O_Si_bridges": 42, "oxygens_on_one_Si": 12, "O_O_bonds": 0}, "structure_from_the_learned_potentials": {"cell_angstrom": [10.5, 10.5, 30.0], "elements": "Si O O O O O Si O O O O O Si Si O Si O O O Si O O O Si O Si Si Si O O Si Si O Si Si Si O O O Si Si O Si O O Si O O O O O Si O Si O O O O Si O Si O Si O O O O O O O O O O O O O O O Hf Hf O O O O O Hf Hf Hf Hf O O O O O O O Hf O Hf Hf O Hf O Hf Hf O O O O O Hf O O O O O O Hf O O O Hf O O Hf Hf O Hf O O Hf O Hf Hf O Hf O O O O O O Hf Hf O La O O Mo O La O O La O O O O La O Mo O O O O Mo O O O Mo", "tags": "11011111001111111000010010000111011000100000100000101010101000101110011111122212122121211121221121222221222111211212211212111112221221221112221111111111111111111111111111", "positions_angstrom": [[10.108, 3.15, 11.199], [1.109, 1.942, 20.961], [5.498, 1.942, 7.666], [5.331, 8.515, 11.801], [3.803, 5.242, 21.183], [3.689, 7.334, 10.09], [2.458, 6.579, 9.356], [1.885, 5.356, 17.686], [8.62, 5.064, 6.567], [3.021, 6.167, 7.873], [1.837, 0.31, 11.207], [8.352, 6.86, 11.463], [4.766, 8.518, 10.296], [8.54, 7.924, 12.67], [1.018, 5.383, 12.813], [5.294, 1.392, 13.215], [7.134, 8.082, 13.537], [2.45, 4.68, 5.664], [6.457, 4.384, 7.895], [3.416, 8.642, 6.128], [3.221, 0.674, 7.306], [8.204, 5.894, 9.098], [1.993, 8.897, 6.924], [6.089, 3.212, 6.844], [9.237, 0.445, 19.173], [8.752, 9.887, 7.189], [2.376, 6.126, 6.358], [6.188, 8.374, 7.678], [5.011, 3.895, 5.841], [3.64, 1.835, 9.768], [2.046, 4.55, 11.775], [3.332, 0.631, 10.823], [9.232, 0.253, 5.889], [8.384, 5.498, 10.626], [7.559, 3.592, 12.618], [0.744, 7.982, 7.45], [3.233, 3.182, 7.659], [9.786, 8.64, 7.361], [1.146, 7.51, 8.988], [7.53, 5.58, 7.682], [8.826, 3.444, 6.468], [0.48, 1.343, 7.507], [0.002, 1.269, 5.947], [3.533, 9.895, 5.097], [1.153, 3.172, 11.686], [3.462, 3.5, 6.06], [7.404, 2.807, 5.996], [4.726, 8.61, 7.061], [8.807, 0.345, 8.508], [3.287, 2.171, 5.153], [7.276, 4.474, 11.265], [3.953, 1.818, 8.208], [9.0, 2.8, 12.379], [2.821, 0.724, 5.7], [2.077, 5.343, 10.344], [9.991, 2.781, 5.54], [3.442, 4.351, 12.49], [9.069, 2.975, 8.01], [5.857, 9.053, 13.237], [6.768, 6.92, 7.26], [9.789, 1.638, 8.567], [0.836, 6.633, 6.52], [0.912, 4.104, 17.342], [7.237, 9.408, 7.015], [4.031, 9.908, 10.022], [10.084, 1.946, 10.117], [9.764, 4.636, 10.673], [3.229, 7.18, 5.446], [1.272, 0.677, 5.186], [6.244, 2.644, 12.794], [9.255, 6.697, 19.185], [6.037, 8.42, 9.287], [6.657, 0.24, 19.154], [8.963, 3.55, 19.352], [6.494, 3.586, 19.204], [10.167, 5.331, 24.854], [2.11, 5.336, 24.893], [7.678, 3.588, 23.085], [7.799, 5.288, 19.659], [0.962, 0.081, 24.474], [1.62, 8.637, 14.926], [10.204, 3.58, 22.896], [2.111, 8.83, 24.893], [1.947, 1.083, 14.578], [4.912, 5.342, 24.835], [10.389, 0.211, 20.756], [3.542, 8.835, 23.358], [5.345, 0.011, 20.749], [10.414, 3.53, 20.731], [8.799, 8.023, 16.599], [4.913, 1.842, 24.836], [1.553, 10.383, 19.691], [10.204, 7.082, 22.897], [4.953, 7.087, 22.876], [3.744, 1.974, 21.169], [1.57, 3.33, 15.987], [8.795, 5.338, 23.381], [4.022, 7.051, 19.218], [8.795, 1.838, 23.38], [0.962, 7.083, 24.475], [7.68, 7.09, 23.085], [6.203, 0.09, 24.468], [4.912, 8.84, 24.832], [2.627, 5.655, 19.492], [0.964, 3.582, 24.475], [2.424, 0.082, 23.075], [4.952, 3.586, 22.88], [6.657, 6.844, 19.109], [3.886, 8.842, 21.123], [9.072, 5.3, 21.296], [6.205, 3.589, 24.468], [1.303, 8.028, 12.51], [3.996, 0.199, 19.267], [7.352, 5.34, 24.898], [9.046, 1.823, 21.286], [2.427, 3.586, 23.078], [10.167, 8.839, 24.852], [2.905, 8.909, 19.124], [5.138, 6.591, 15.545], [2.114, 1.832, 24.893], [10.014, 10.106, 15.314], [6.205, 7.09, 24.465], [6.373, 5.29, 21.112], [0.674, 9.013, 17.672], [5.359, 7.128, 20.742], [7.774, 1.829, 19.65], [6.465, 8.808, 20.871], [3.544, 1.835, 23.361], [7.355, 1.842, 24.903], [7.676, 0.092, 23.086], [5.137, 3.59, 20.824], [7.352, 8.841, 24.899], [3.543, 5.337, 23.36], [2.574, 1.698, 19.508], [2.424, 7.085, 23.073], [8.794, 8.841, 23.379], [9.531, 8.829, 21.05], [9.918, 4.429, 16.906], [1.073, 5.162, 20.72], [4.951, 0.088, 22.88], [10.172, 1.832, 24.849], [10.203, 0.079, 22.894], [10.388, 6.942, 20.766], [3.688, 7.89, 15.526], [1.586, 7.457, 19.84], [7.981, 8.812, 18.851], [0.379, 6.719, 15.637], [6.302, 0.126, 13.306], [10.493, 8.645, 16.14], [6.609, 4.626, 16.85], [4.906, 4.896, 14.162], [4.494, 1.908, 14.57], [5.973, 1.952, 17.119], [8.583, 5.795, 15.671], [9.541, 7.171, 13.732], [3.973, 3.569, 19.0], [7.494, 4.566, 13.903], [4.092, 3.757, 16.22], [0.501, 10.318, 12.908], [4.166, 1.031, 12.152], [1.097, 6.905, 13.826], [2.794, 6.388, 14.36], [9.117, 9.327, 12.218], [1.136, 3.13, 18.697], [6.334, 1.865, 21.097], [2.858, 2.073, 15.637], [4.63, 9.024, 14.271], [2.895, 1.321, 17.189], [3.409, 8.735, 17.258], [5.414, 3.502, 17.473]]}, "structure_after_r2SCAN": {"cell_angstrom": [10.5, 10.5, 30.0], "elements": "Si O O O O O Si O O O O O Si Si O Si O O O Si O O O Si O Si Si Si O O Si Si O Si Si Si O O O Si Si O Si O O Si O O O O O Si O Si O O O O Si O Si O Si O O O O O O O O O O O O O O O Hf Hf O O O O O Hf Hf Hf Hf O O O O O O O Hf O Hf Hf O Hf O Hf Hf O O O O O Hf O O O O O O Hf O O O Hf O O Hf Hf O Hf O O Hf O Hf Hf O Hf O O O O O O Hf Hf O La O O Mo O La O O La O O O O La O Mo O O O O Mo O O O Mo", "tags": "11011111001111111000010010000111011000100000100000101010101000101110011111122212122121211121221121222221222111211212211212111112221221221112221111111111111111111111111111", "positions_angstrom": [[10.44, 3.186, 11.075], [2.079, 1.668, 21.005], [5.498, 1.942, 7.666], [5.454, 8.289, 11.847], [4.785, 5.021, 21.268], [3.701, 7.533, 10.007], [2.515, 6.666, 9.339], [2.731, 5.157, 17.769], [8.62, 5.064, 6.567], [3.021, 6.167, 7.873], [2.146, 0.351, 11.423], [8.965, 6.955, 11.356], [4.9, 8.541, 10.343], [9.017, 7.91, 12.672], [1.372, 5.281, 12.856], [5.781, 1.383, 13.053], [7.517, 8.011, 13.358], [2.45, 4.68, 5.664], [6.457, 4.384, 7.895], [3.416, 8.642, 6.128], [3.221, 0.674, 7.306], [8.24, 5.901, 9.093], [1.993, 8.897, 6.924], [6.089, 3.212, 6.844], [10.168, 0.213, 19.284], [8.752, 9.887, 7.189], [2.376, 6.126, 6.358], [6.188, 8.374, 7.678], [5.011, 3.895, 5.841], [3.674, 1.873, 9.768], [2.379, 4.547, 11.72], [3.587, 0.749, 10.928], [9.232, 0.253, 5.889], [8.729, 5.578, 10.571], [7.994, 3.636, 12.64], [0.744, 7.982, 7.45], [3.233, 3.182, 7.659], [9.786, 8.64, 7.361], [1.151, 7.52, 8.991], [7.53, 5.58, 7.682], [8.826, 3.444, 6.468], [0.48, 1.343, 7.507], [0.002, 1.269, 5.947], [3.533, 9.895, 5.097], [1.497, 3.186, 11.497], [3.462, 3.5, 6.06], [7.404, 2.807, 5.996], [4.726, 8.61, 7.061], [8.807, 0.345, 8.508], [3.287, 2.171, 5.153], [7.663, 4.674, 11.427], [3.953, 1.818, 8.208], [9.454, 2.935, 12.379], [2.821, 0.724, 5.7], [2.294, 5.44, 10.37], [9.991, 2.781, 5.54], [3.794, 4.338, 12.396], [9.069, 2.975, 8.01], [6.213, 8.95, 13.132], [6.768, 6.92, 7.26], [9.789, 1.638, 8.567], [0.836, 6.633, 6.52], [1.79, 3.882, 17.416], [7.237, 9.408, 7.015], [4.389, 10.044, 10.218], [10.228, 1.937, 10.078], [10.051, 4.632, 10.469], [3.229, 7.18, 5.446], [1.272, 0.677, 5.186], [6.756, 2.592, 12.617], [10.205, 6.421, 19.26], [6.122, 8.408, 9.29], [7.584, 0.018, 19.22], [9.926, 3.291, 19.432], [7.435, 3.294, 19.307], [11.186, 5.067, 24.935], [3.128, 5.073, 24.974], [8.697, 3.324, 23.166], [8.741, 5.024, 19.711], [1.98, -0.183, 24.555], [2.027, 8.586, 14.976], [11.223, 3.316, 22.978], [3.13, 8.566, 24.975], [2.75, 0.783, 14.831], [5.93, 5.079, 24.916], [11.341, -0.051, 20.816], [4.561, 8.571, 23.44], [6.314, -0.222, 20.824], [11.38, 3.27, 20.8], [9.314, 7.653, 16.61], [5.932, 1.578, 24.918], [2.472, 10.108, 19.687], [11.222, 6.818, 22.978], [5.971, 6.823, 22.958], [4.728, 1.72, 21.202], [2.48, 3.164, 16.034], [9.814, 5.074, 23.462], [4.989, 6.813, 19.277], [9.813, 1.574, 23.462], [1.981, 6.819, 24.557], [8.699, 6.826, 23.167], [7.222, -0.173, 24.55], [5.93, 8.576, 24.914], [3.6, 5.392, 19.539], [1.982, 3.318, 24.557], [3.442, -0.181, 23.157], [5.97, 3.322, 22.962], [7.61, 6.615, 19.244], [4.861, 8.579, 21.24], [10.046, 5.029, 21.366], [7.223, 3.325, 24.55], [1.652, 8.034, 12.521], [4.944, -0.085, 19.344], [8.37, 5.076, 24.979], [10.031, 1.575, 21.376], [3.445, 3.322, 23.16], [11.186, 8.575, 24.934], [3.87, 8.639, 19.258], [5.482, 6.457, 15.571], [3.132, 1.568, 24.974], [10.335, 9.947, 15.458], [7.223, 6.826, 24.547], [7.353, 5.027, 21.197], [0.926, 8.808, 17.773], [6.325, 6.871, 20.828], [8.712, 1.589, 19.742], [7.421, 8.576, 20.964], [4.562, 1.571, 23.443], [8.373, 1.578, 24.984], [8.695, -0.172, 23.168], [6.104, 3.348, 20.901], [8.37, 8.578, 24.98], [4.561, 5.074, 23.442], [3.513, 1.415, 19.552], [3.442, 6.821, 23.155], [9.813, 8.577, 23.461], [10.508, 8.562, 21.138], [10.792, 4.162, 16.956], [2.051, 4.895, 20.766], [5.97, -0.176, 22.961], [11.19, 1.568, 24.931], [11.221, -0.185, 22.975], [11.346, 6.671, 20.826], [4.132, 7.834, 15.512], [2.534, 7.213, 19.915], [8.933, 8.559, 18.937], [0.973, 6.546, 15.599], [6.634, 0.017, 12.941], [10.924, 8.464, 16.174], [7.52, 4.666, 17.17], [5.313, 4.889, 14.068], [5.225, 1.847, 14.548], [6.944, 1.928, 17.103], [9.335, 5.434, 15.693], [9.966, 7.129, 13.778], [4.926, 3.468, 19.066], [7.885, 4.428, 14.036], [5.021, 3.648, 16.283], [0.929, 10.306, 13.167], [4.459, 1.309, 12.173], [1.55, 6.846, 13.779], [3.308, 6.442, 14.148], [9.586, 9.358, 12.374], [2.075, 2.876, 18.733], [7.318, 1.608, 21.22], [3.718, 1.867, 15.727], [5.174, 9.008, 14.363], [3.916, 1.212, 17.324], [3.924, 8.506, 17.329], [6.303, 3.431, 17.533]]}, "run_times": ["melt and quench of 2 cells with the learned potential PET-MAD, 64 runs (170 atoms): 2,538 to 6,444 s each on 4 vCPUs (AMD EPYC, Intel Xeon).", "r²SCAN relaxation, 128 runs (170 atoms): 143 to 1,009 s each on 16 vCPUs (AMD EPYC, Intel Xeon).", "HSE06 single point, 4 runs (170 atoms): 505 to 1,265 s each on 16 vCPUs (AMD EPYC, Intel Xeon)."]}